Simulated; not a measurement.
{"material": "amorphous Nb₀.₉Si₀.₁O₂.₄₅ on monolayer MoS₂", "family": "amorphous insulators on monolayer channels", "design": {"channel": "MoS2", "host": "Nb", "guest": "Si", "share": 0.1, "nitrogen": 0}, "what": "one cell of amorphous Nb₀.₉Si₀.₁O₂.₄₅", "formula": "Nb26O71Si3", "method": "Quenched from the melt with the learned potential PET-MAD, which also gave the vibrations, and relaxed with its cell in r²SCAN (our DFT code). The gap with vibrations is from one snapshot, so its difference from the gap at rest is noisy. A gap is at Γ. It passes over one filled level for every 20 anions, and up to as many empty ones that are spread over fewer than ten atoms. The number of empty levels that are passed over is 1 in r²SCAN, 0 in HSE06, and in dielectric-dependent PBE0 0 at rest and 1 in the snapshot. So those four gaps may not all end on the same level. With no empty level passed over in each, and the same filled ones, the gaps would be 3.55, 4.59, 5.44 and 5.04 eV. Our DFT code is version 0.2.0, and VASP is version 6.6.1, in our patched build r10. PET-MAD gives forces in two ways, as the gradient of its energy and by a quicker direct prediction, which needn't agree with it. This cell was quenched with the gradient, and the glasses in the method's own check against measurements with the direct forces. The optical permittivity is from r²SCAN in VASP.", "check_against_measurements": {"summary": "This method failed its check, against 20 barriers for holes by photoemission on MoS₂ and WS₂ of one or more layers. A change of insulator was 1.31 eV off (root mean square), where 0.5 was allowed and predicting no change gives 1.28. The values were 1.0 eV off, and the worst, one each of TiO₂ and ZnO, 2.5 eV. Three changes of channel on silica were 0.95 eV off, against 0.57. Six conduction edges by internal photoemission were from 0.4 eV too low to 1.4 eV too high. These figures are from before hydrogen was tethered to the anions in the melt. The channel's gap, which the barrier for electrons subtracts, is unchecked, as are the density, the permittivity and the bonds.", "properties": {}}, "caveats": ["By our own rule, a cell is partly crystallised if its cations' strongest Bragg peak is over half a perfect crystal's. Glassy ones have 0.15 to 0.4 of it, and some lie between.", "The hybrid's gaps of these glasses can miss those of real films by about 2 eV either way. Silica's is 9.9 eV against a measured 8.9 (Afanas'ev and Stesmans, 2000)."], "quench_ps": 13.8, "partly_crystallised": false, "density_g_cm3": 3.58, "optical_permittivity_zz": 3.855, "gap_ev": {"r2scan": 3.668, "hse06": 4.592, "dielectric_dependent_pbe0": 5.444, "dielectric_dependent_pbe0_with_vibrations": 5.231}, "cations": {"Nb": {"anions_around": 5.231, "median_bond_angstrom": 1.945}, "Si": {"anions_around": 4.0, "median_bond_angstrom": 1.631}}, "largest_force_left_ev_angstrom": 0.037, "structure_from_learned_potential": {"lattice_angstrom": [[11.889, 0.0, 0.0], [0.0, 11.889, 0.0], [0.0, 0.0, 11.889]], "sites_fractional": [["O", 0.3494, 0.0009, 0.2897], ["Si", 0.4202, 0.7999, 0.7739], ["O", 0.8041, 0.6344, 0.0069], ["O", 0.9101, 0.7638, 0.8805], ["Nb", 0.69, 0.6245, 0.1092], ["O", 0.2867, 0.7088, 0.0128], ["O", 0.0967, 0.1203, 0.3823], ["Nb", 0.7208, 0.496, 0.3377], ["O", 0.6044, 0.7496, 0.075], ["O", 0.1047, 0.3023, 0.9909], ["Nb", 0.2165, 0.1312, 0.2421], ["O", 0.318, 0.1411, 0.117], ["O", 0.0841, 0.9059, 0.9217], ["O", 0.4612, 0.8729, 0.6641], ["O", 0.9683, 0.9361, 0.3445], ["Nb", 0.5932, 0.8966, 0.9918], ["Nb", 0.9543, 0.0859, 0.4138], ["Nb", 0.2207, 0.2383, 0.7538], ["O", 0.7832, 0.6077, 0.2416], ["Nb", 0.9857, 0.2124, 0.9248], ["O", 0.1765, 0.8406, 0.1225], ["O", 0.4107, 0.671, 0.7358], ["O", 0.2957, 0.8388, 0.8109], ["Nb", 0.8001, 0.2355, 0.1818], ["O", 0.0697, 0.7226, 0.2439], ["O", 0.9303, 0.8757, 0.0982], ["O", 0.739, 0.9138, 0.9611], ["O", 0.5304, 0.0432, 0.9505], ["O", 0.6342, 0.4922, 0.0544], ["O", 0.9576, 0.0399, 0.5715], ["O", 0.4295, 0.461, 0.1285], ["O", 0.8881, 0.961, 0.7768], ["Nb", 0.5041, 0.4131, 0.9946], ["O", 0.9319, 0.0763, 0.9719], ["O", 0.7729, 0.07, 0.4797], ["O", 0.5852, 0.7075, 0.557], ["O", 0.3156, 0.6502, 0.2347], ["O", 0.7177, 0.3985, 0.6803], ["O", 0.5629, 0.2578, 0.7136], ["O", 0.1482, 0.2639, 0.2037], ["Nb", 0.2312, 0.8494, 0.9591], ["Nb", 0.9234, 0.9097, 0.928], ["Nb", 0.5726, 0.3495, 0.5925], ["O", 0.1563, 0.5079, 0.1428], ["O", 0.2103, 0.577, 0.7933], ["O", 0.6214, 0.4951, 0.4724], ["O", 0.4944, 0.5051, 0.6321], ["O", 0.3489, 0.4171, 0.3463], ["Nb", 0.0588, 0.385, 0.1241], ["Nb", 0.3914, 0.1154, 0.976], ["O", 0.9187, 0.2735, 0.0834], ["O", 0.3107, 0.3594, 0.7895], ["O", 0.8706, 0.2879, 0.8467], ["O", 0.0877, 0.1594, 0.8163], ["O", 0.725, 0.3613, 0.2612], ["O", 0.4304, 0.3206, 0.5352], ["O", 0.2399, 0.2215, 0.6026], ["Nb", 0.1863, 0.6707, 0.1394], ["Nb", 0.2864, 0.3141, 0.4631], ["O", 0.5438, 0.9416, 0.1477], ["O", 0.9651, 0.4815, 0.0302], ["O", 0.9336, 0.26, 0.4703], ["Nb", 0.0989, 0.4973, 0.6886], ["O", 0.3291, 0.9593, 0.9998], ["O", 0.5932, 0.1001, 0.3336], ["O", 0.2555, 0.4801, 0.6135], ["O", 0.9772, 0.3973, 0.2686], ["Nb", 0.9538, 0.6112, 0.9376], ["O", 0.0923, 0.3527, 0.7298], ["O", 0.4458, 0.4978, 0.8821], ["O", 0.3041, 0.195, 0.3712], ["O", 0.6394, 0.3394, 0.9103], ["O", 0.8434, 0.4883, 0.4313], ["O", 0.4459, 0.2662, 0.9872], ["Si", 0.5295, 0.5877, 0.5257], ["O", 0.0229, 0.5064, 0.5536], ["O", 0.7533, 0.1404, 0.7154], ["Nb", 0.8206, 0.0183, 0.6482], ["O", 0.4363, 0.6041, 0.43], ["Nb", 0.4174, 0.538, 0.2778], ["O", 0.0768, 0.6727, 0.0047], ["O", 0.1134, 0.0237, 0.1906], ["O", 0.7005, 0.166, 0.1038], ["O", 0.72, 0.8918, 0.6189], ["O", 0.5789, 0.565, 0.2596], ["Nb", 0.0355, 0.879, 0.2098], ["Nb", 0.9829, 0.3964, 0.4292], ["Si", 0.6465, 0.1172, 0.4599], ["Nb", 0.3462, 0.5223, 0.7436], ["O", 0.5147, 0.8228, 0.8715], ["Nb", 0.5754, 0.8717, 0.5573], ["O", 0.6454, 0.2506, 0.4887], ["O", 0.9845, 0.5556, 0.7929], ["O", 0.3136, 0.1335, 0.8412], ["O", 0.5666, 0.0359, 0.5372], ["O", 0.8665, 0.137, 0.2843], ["Nb", 0.718, 0.2905, 0.7888], ["O", 0.1417, 0.3698, 0.4338], ["Nb", 0.4981, 0.9771, 0.2905], ["O", 0.5382, 0.8647, 0.3963]]}, "structure_after_r2scan": {"lattice_angstrom": [[11.864, 0.058, 0.115], [0.058, 12.034, -0.012], [0.115, -0.012, 11.812]], "sites_fractional": [["O", 0.3501, 0.0019, 0.3001], ["Si", 0.4217, 0.7973, 0.7746], ["O", 0.8029, 0.6364, 0.0099], ["O", 0.9127, 0.7664, 0.8843], ["Nb", 0.6828, 0.6265, 0.1113], ["O", 0.2847, 0.71, 0.01], ["O", 0.0997, 0.1207, 0.384], ["Nb", 0.7221, 0.4946, 0.3343], ["O", 0.6014, 0.7537, 0.0794], ["O", 0.108, 0.3002, 0.9853], ["Nb", 0.2182, 0.1303, 0.2443], ["O", 0.3266, 0.1364, 0.121], ["O", 0.0831, 0.9067, 0.9209], ["O", 0.4637, 0.868, 0.663], ["O", 0.9699, 0.9405, 0.348], ["Nb", 0.5907, 0.8971, 0.9926], ["Nb", 0.9551, 0.0893, 0.4164], ["Nb", 0.2209, 0.2412, 0.755], ["O", 0.7832, 0.6056, 0.2396], ["Nb", 0.9853, 0.2115, 0.9229], ["O", 0.1765, 0.8398, 0.1216], ["O", 0.4122, 0.6694, 0.7389], ["O", 0.2958, 0.8376, 0.8092], ["Nb", 0.8026, 0.2348, 0.1818], ["O", 0.0705, 0.7261, 0.246], ["O", 0.9306, 0.8812, 0.1025], ["O", 0.7382, 0.9136, 0.9645], ["O", 0.5325, 0.043, 0.9472], ["O", 0.6288, 0.5023, 0.0435], ["O", 0.9573, 0.0412, 0.5744], ["O", 0.431, 0.4578, 0.132], ["O", 0.8825, 0.9607, 0.78], ["Nb", 0.5022, 0.4128, 0.9941], ["O", 0.9355, 0.0773, 0.9714], ["O", 0.7732, 0.0691, 0.4806], ["O", 0.5886, 0.7044, 0.5537], ["O", 0.3123, 0.6461, 0.2335], ["O", 0.7179, 0.3939, 0.6776], ["O", 0.5591, 0.2608, 0.7163], ["O", 0.1507, 0.2597, 0.1984], ["Nb", 0.2296, 0.8541, 0.9579], ["Nb", 0.9201, 0.9094, 0.9311], ["Nb", 0.5722, 0.349, 0.5932], ["O", 0.1557, 0.5071, 0.1381], ["O", 0.2074, 0.5772, 0.7962], ["O", 0.6204, 0.4929, 0.4692], ["O", 0.4948, 0.5059, 0.6327], ["O", 0.348, 0.4207, 0.3488], ["Nb", 0.0629, 0.3835, 0.1202], ["Nb", 0.3944, 0.1174, 0.9754], ["O", 0.9212, 0.2749, 0.0818], ["O", 0.3096, 0.3622, 0.7875], ["O", 0.8685, 0.2824, 0.8441], ["O", 0.0877, 0.1599, 0.8108], ["O", 0.7229, 0.3621, 0.2548], ["O", 0.4302, 0.3251, 0.5351], ["O", 0.2414, 0.2246, 0.6028], ["Nb", 0.1846, 0.6708, 0.1353], ["Nb", 0.2876, 0.3152, 0.4627], ["O", 0.5391, 0.9462, 0.1467], ["O", 0.9678, 0.4787, 0.0256], ["O", 0.9333, 0.2589, 0.4733], ["Nb", 0.0974, 0.4987, 0.6878], ["O", 0.3266, 0.9631, 0.9945], ["O", 0.5957, 0.0995, 0.3332], ["O", 0.2534, 0.4835, 0.6133], ["O", 0.9801, 0.3923, 0.2673], ["Nb", 0.9507, 0.6101, 0.9402], ["O", 0.0924, 0.3575, 0.7354], ["O", 0.4396, 0.4965, 0.8846], ["O", 0.3084, 0.1992, 0.3683], ["O", 0.6409, 0.3399, 0.9126], ["O", 0.8421, 0.4835, 0.4285], ["O", 0.4475, 0.266, 0.9875], ["Si", 0.5305, 0.5867, 0.5252], ["O", 0.019, 0.5013, 0.554], ["O", 0.7475, 0.1376, 0.7149], ["Nb", 0.819, 0.0166, 0.6492], ["O", 0.4366, 0.6049, 0.4308], ["Nb", 0.416, 0.5392, 0.2789], ["O", 0.0724, 0.6704, 0.0091], ["O", 0.1195, 0.021, 0.1941], ["O", 0.7076, 0.1631, 0.1033], ["O", 0.7223, 0.8896, 0.6157], ["O", 0.5793, 0.5661, 0.2557], ["Nb", 0.0363, 0.8805, 0.2128], ["Nb", 0.9826, 0.3932, 0.4296], ["Si", 0.6456, 0.1143, 0.4611], ["Nb", 0.3439, 0.5234, 0.7453], ["O", 0.5144, 0.8224, 0.8722], ["Nb", 0.5791, 0.8678, 0.5548], ["O", 0.643, 0.2466, 0.4897], ["O", 0.9819, 0.5605, 0.7919], ["O", 0.3144, 0.1398, 0.8429], ["O", 0.5661, 0.0317, 0.537], ["O", 0.8693, 0.1396, 0.2867], ["Nb", 0.7166, 0.2877, 0.7879], ["O", 0.1413, 0.3663, 0.4333], ["Nb", 0.499, 0.9789, 0.2938], ["O", 0.5433, 0.8638, 0.3937]]}, "run_times": ["r²SCAN and HSE06 on the channel in our DFT code, 2 runs (3 to 12 atoms): 8 to 30 s each on 16 vCPUs (AMD EPYC, Intel Xeon).", "melt and quench of the film with PET-MAD, 16 runs (119 atoms): 1,344 to 2,400 s each on 4 vCPUs (AMD EPYC).", "relaxation of the sheet on the film with PET-MAD and D3, 16 runs (155 atoms): 226 to 376 s each on 4 vCPUs (AMD EPYC, Intel Xeon).", "r²SCAN+rVV10 relaxation of the stack in our DFT code, 16 runs (155 atoms): 56 to 129 s each on 16 vCPUs (AMD EPYC, Intel Xeon).", "melt, quench and vibrations of the glass with PET-MAD, on its energy's gradient, 6 runs (100 atoms): 3,051 to 4,441 s each on 4 vCPUs (AMD EPYC).", "r²SCAN relaxation of the glass in our DFT code, 6 runs (100 atoms): 142 to 610 s each on 16 vCPUs (AMD EPYC, Intel Xeon).", "levels of the glass in our DFT code, once with HSE06 and twice with dielectric-dependent PBE0, 6 runs (100 atoms): 265 to 625 s each on 16 vCPUs (AMD EPYC, Intel Xeon)."]}